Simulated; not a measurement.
{"formula": "Ba2SiS8O28", "space_group": "P2_1/c", "property": "band gap under pressure", "method": {"name": "r²SCAN, from cells of slightly less and more volume with the shape and atoms relaxed, at 0 K", "program": "dft", "known_error": "In our tests of r²SCAN on nine mostly stiff crystals without moments, the gap's dE/d ln V was on average 1.0 eV from the measured one and its dE/dP 7 meV per GPa, though a soft crystal's error per GPa can be many times that."}, "notes": ["The remaining notes are on the crystal's structure and ground state.", "The gap in r²SCAN is typically 20 to 30% too narrow, by our tests."], "structure": {"cell": {"a": 7.335, "b": 13.597, "c": 13.617, "beta": 114.26}, "sites": [["Ba", "4e", 0.3476, 0.1396, 0.659], ["Si", "2a", 0, 0, 0], ["S", "4e", 0.1222, 0.7082, 0.5812], ["S", "4e", 0.19, 0.5323, 0.892], ["S", "4e", 0.2565, 0.0753, 0.2231], ["S", "4e", 0.2594, 0.1413, 0.9406], ["O", "4e", 0.0217, 0.0497, 0.6573], ["O", "4e", 0.0385, 0.7129, 0.0074], ["O", "4e", 0.0359, 0.1812, 0.8655], ["O", "4e", 0.0812, 0.0188, 0.1404], ["O", "4e", 0.1284, 0.6146, 0.5232], ["O", "4e", 0.2103, 0.0726, 0.3253], ["O", "4e", 0.2188, 0.0562, 0.0004], ["O", "4e", 0.2439, 0.1776, 0.1963], ["O", "4e", 0.2678, 0.0055, 0.4999], ["O", "4e", 0.3103, 0.6049, 0.8695], ["O", "4e", 0.3053, 0.7238, 0.6725], ["O", "4e", 0.3345, 0.1087, 0.8652], ["O", "4e", 0.3657, 0.2172, 0.0141], ["O", "4e", 0.4409, 0.0262, 0.243]], "relaxed_in": "r²SCAN", "starting_structure": "a guess, made by putting other elements into another crystal's structure, and relaxing or resizing it with learned potentials"}, "values": {"gap_slope_with_pressure_meV_per_GPa": 68.7, "gap_slope_with_log_volume_eV": -1.28, "least_direct_gap_slope_with_log_volume_eV": -1.28, "hydrostatic_bulk_modulus_GPa": 18.7}, "ground_state": {"method": "r²SCAN", "program": "dft", "energy_above_hull_meV_per_atom": 0, "band_gap_eV": 5.94, "magnetic_order": "none"}, "notes_on_the_results": {"notes": ["With 2% less and more volume (steps of 0.02 in ln V), and the shape and atoms relaxed, the pressure changes by +0.38 and −0.37 GPa, which is a bulk modulus of 18.7 GPa. Each 1% of volume changes a by 0.36%, b by 0.32% and c by 0.27%, and the angles too.", "The r²SCAN gap changes by +24 meV when squeezed and by −27 meV when stretched, so dE/d ln V is −1.28 eV and dE/dP is 68.7 meV per GPa.", "The gap stays direct, so the least direct gap has nearly the same slope."]}, "run_times": {"this_property": ["r²SCAN relaxation in a fixed cell, 7 runs (78 atoms, 45 k-points): from 2.1 min (5 steps) to 4.3 min (9 steps) on 16 vCPUs (Intel Xeon), summing to 21 min.", "r²SCAN single point with band energies, 3 runs (78 atoms, bands at 27 k-points): from 45 s to 2.3 min (both of those: 12 k-points) on 16 vCPUs (Intel Xeon), summing to 4.3 min.", "Together these used 6.8 vCPU-hours."]}}